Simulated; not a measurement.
{"formula": "Sc5CoPt2In2", "space_group": "P4/mbm", "property": "orbital make-up of the electronic states", "method": {"name": "r²SCAN, with Löwdin's projections of the states", "program": "our DFT code", "known_error": "In our tests on 61 crystals, our DFT code and VASP agreed within 0.05 eV on a centre and 1 point on a share nine times in ten, but another choice of orbitals often changes a share by 10 to 60% of itself, and typically moves a centre by 0.1 eV, or by 0.3 for an early metal's d and 0.7 for a metal's p."}, "notes": ["Our DFT code projects the states on free atoms' orbitals, made orthogonal by Löwdin's method, and our own script averages over energy, so counts and shares are approximate.", "A shell's centre is the mean energy of the middle 80% of its filled states, over all its element's atoms, and its marks are the means around their 10% and 90% points. Its count includes its share of the bonds, so a formally empty shell has one too.", "Energies are from the Fermi level, and states are counted down to −12 eV, or −17 for Sc 3d, In 5s and In 5p. A shell may have gaps between its marks, so its centre is a mean and needn't be a level. Weight in a distant band can pull a mark far out, and the centre too.", "Densities of states are of both spins, and are converged to about 5%, except beside narrow peaks and in dips. Those at the Fermi level are averaged over about 0.1 eV, so beside a steep edge they take in its tail.", "The rest of the states lies in shells that aren't named, such as most elements' outer s, or in no orbital, as between the atoms. Most metals' empty p shells aren't projected on, so their neighbours' counts and shares take in part of that weight.", "The d shell of Sc is wide enough to take in part of the neighbours' states, so its weight in the filled states and at the Fermi level can be too high.", "These states are calculated without spin–orbit coupling, which would split In 5p and Pt 5d.", "The remaining notes are on the crystal's structure and ground state.", "r²SCAN puts the magnetic metals Cr, Fe and Co too low in energy beside many of their compounds, so one that has been made can seem unstable, most of all where that element is among its competing phases.", "r²SCAN can give a metal moments that are too large, or that the real one lacks, and can choose the wrong order."], "caution": "The crystal's structure or ground state is in some doubt; see the notes after the results.", "structure": {"cell": {"a": 11.135, "c": 3.253}, "sites": [["Sc", "2c", 0, 0.5, 0.5], ["Sc", "8j", 0.0638, 0.1877, 0.5], ["Co", "2a", 0, 0, 0], ["Pt", "4g", 0.3656, 0.8656, 0], ["In", "4g", 0.1746, 0.6746, 0]], "relaxed_in": "r²SCAN", "starting_structure": "a calculated one from the Alexandria database"}, "values": {"filled_shells": {"Sc 3d": {"electrons_per_atom": 1.9, "centre_eV": -2.1, "lower_mark_eV": -4.7, "upper_mark_eV": -0.3}, "Co 3d": {"electrons_per_atom": 7.9, "centre_eV": -1.95, "lower_mark_eV": -2.9, "upper_mark_eV": -1.1}, "Pt 5d": {"electrons_per_atom": 9.0, "centre_eV": -3.99, "lower_mark_eV": -4.8, "upper_mark_eV": -2.7}, "In 5s": {"electrons_per_atom": 1.2, "centre_eV": -5.71, "lower_mark_eV": -7.6, "upper_mark_eV": -2.2}, "In 5p": {"electrons_per_atom": 2.5, "centre_eV": -2.57, "lower_mark_eV": -5.7, "upper_mark_eV": -0.6}}, "states_at_the_fermi_level_per_eV_per_atom": 0.58, "mean_states_per_eV_per_atom_in_ranges_from_the_fermi_level": {"−1.5 to 0 eV": 0.7, "−0.3 to 0 eV": 0.51, "0 to 0.3 eV": 0.56, "0 to 1.5 eV": 0.73}, "shares_at_the_fermi_level_percent": {"Sc 3d": 58, "In 5p": 12, "Co 3d": 8, "Pt 5d": 3, "In 5s": 2, "the rest": 17}, "states_at_the_fermi_level_per_eV_per_atom_of_its_element": {"Sc 3d": 0.67, "Co 3d": 0.46, "Pt 5d": 0.092, "In 5s": 0.052, "In 5p": 0.36}}, "ground_state": {"method": "r²SCAN", "program": "our DFT code", "energy_above_hull_meV_per_atom": 127, "magnetic_order": "antiferromagnetic", "kind_of_order_is_decided_in_this_method": false}, "notes_on_the_results": {"notes": ["Within 1.5 eV of the Fermi level the density of states, per eV and atom and averaged over about 0.1 eV, is highest (1.18) at −1.35 eV. It stays above half of that from −2.38 to −0.78 eV, which reaches beyond those 1.5 eV. Within 1.5 eV of the Fermi level it is lowest (0.47) at −0.15 eV.", "The remaining notes are on the crystal's structure and ground state.", "The magnetic order is undecided, since the lowest states are too close to rank with confidence."]}, "run_times": {"this_property": ["Our DFT code, r²SCAN single point with density of states (20 atoms, 176 k-points, 720-point k-mesh for the density of states, spin-polarised): 4.4 min on 16 vCPUs (Intel Xeon)."]}}